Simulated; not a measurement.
{"formula": "CuInTeO6", "space_group": "P4_2nm", "property": "orbital make-up of the electronic states", "method": {"name": "r²SCAN, with Löwdin's projections of the states", "program": "our DFT code", "known_error": "In our tests on 61 crystals, our DFT code and VASP agreed within 0.05 eV on a centre and 1 point on a share nine times in ten, but another choice of orbitals often changes a share by 10 to 60% of itself, and typically moves a centre by 0.1 eV, or by 0.3 for an early metal's d and 0.7 for a metal's p."}, "notes": ["Our DFT code projects the states on free atoms' orbitals, made orthogonal by Löwdin's method, and our own script averages over energy, so counts and shares are approximate.", "A shell's centre is the mean energy of the middle 80% of its filled states, over all its element's atoms, and its marks are the means around their 10% and 90% points. Its count includes its share of the bonds, so a formally empty shell has one too.", "What a shell has below the lowest energy that is counted, as in the 2s bands of N, O and F, is left out, so its count can be short.", "Energies are from the valence-band top, and states are counted down to −12 eV, or −17 for In 5s and Te 5s. A shell may have gaps between its marks, so its centre is a mean and needn't be a level. Weight in a distant band can pull a mark far out, and the centre too.", "The shares of the highest filled and the lowest empty state are means over any states that are degenerate with them. Those within 0.3 eV can differ, since a flatter band nearby can outweigh that state.", "The rest of the states lies in shells that aren't named, such as most elements' outer s, or in no orbital, as between the atoms. Most metals' empty p shells aren't projected on, so their neighbours' counts and shares take in part of that weight.", "These states are calculated without spin–orbit coupling, which would split In 5p and Te 5p.", "The remaining notes are on the crystal's structure and ground state.", "r²SCAN can choose the wrong magnetic order, or give one to a crystal that really has none."], "caution": "The crystal's structure or ground state is in some doubt; see the notes after the results.", "values": {"filled_shells": {"Cu 3d": {"electrons_per_atom": 8.9, "centre_eV": -3.6, "lower_mark_eV": -5.6, "upper_mark_eV": -1.6}, "In 5s": {"electrons_per_atom": 0.5, "centre_eV": -5.49, "lower_mark_eV": -7.8, "upper_mark_eV": -3.0}, "In 5p": {"electrons_per_atom": 0.7, "centre_eV": -3.86, "lower_mark_eV": -6.6, "upper_mark_eV": -1.8}, "Te 5s": {"electrons_per_atom": 0.7, "centre_eV": -9.77, "lower_mark_eV": -11.0, "upper_mark_eV": -7.9}, "Te 5p": {"electrons_per_atom": 1.2, "centre_eV": -5.58, "lower_mark_eV": -6.7, "upper_mark_eV": -3.0}, "O 2p": {"electrons_per_atom": 5.0, "centre_eV": -2.71, "lower_mark_eV": -6.1, "upper_mark_eV": -0.6}}, "shares_within_0.3_eV_of_the_valence_band_top_percent": {"O 2p": 95, "Cu 3d": 3, "the rest": 1}, "shares_within_0.3_eV_of_the_conduction_band_bottom_percent": {"Cu 3d": 47, "O 2p": 46, "Te 5p": 1, "Te 5s": 1, "In 5p": 1, "the rest": 6}, "shares_of_the_highest_filled_state_percent": {"O 2p": 100}, "shares_of_the_lowest_empty_state_percent": {"Cu 3d": 47, "O 2p": 43, "Te 5s": 2, "Te 5p": 1, "In 5p": 1, "the rest": 7}}, "structure": {"cell": {"a": 4.68, "c": 9.326}, "sites": [["Cu", "2a", 0, 0, 0], ["In", "2a", 0, 0, 0.3312], ["Te", "2a", 0, 0, 0.6653], ["O", "4c", 0.1809, 0.1809, 0.8282], ["O", "4c", 0.1983, 0.1983, 0.5132], ["O", "4c", 0.2072, 0.2072, 0.1583]], "relaxed_in": "r²SCAN", "starting_structure": "a calculated one from the Alexandria database"}, "ground_state": {"method": "r²SCAN", "program": "our DFT code", "energy_above_hull_meV_per_atom": 61, "magnetic_order": "antiferromagnetic"}, "notes_on_the_results": {"notes": ["The remaining notes are on the crystal's structure and ground state.", "Without a U, the gap in r²SCAN of a compound with moments on an open d shell can be several times too narrow."]}, "run_times": {"this_property": ["Our DFT code, r²SCAN single point with density of states (36 atoms, 72 k-points, 432-point k-mesh for the density of states, spin-polarised): 4.4 min on 16 vCPUs (AMD EPYC)."]}}